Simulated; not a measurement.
{"formula": "MnPt9In2", "space_group": "P4/mmm", "property": "magnetic ground state among collinear orders", "method": {"name": "r²SCAN", "program": "dft", "known_error": "On metals of V to Ni other than oxides and halides in our tests, it told rightly whether a magnet has a net moment or is an antiferromagnet in 82 of 96, made strong magnets' net moments 14% too large on average, and gave moments to 13 of 22 that have no magnetic order. Its competing phases and elements may have used any of our builds. Put on one zero, their energies agreed within 0.13 meV per atom in nine of ten, but about one magnetic run in fifty ended in another state."}, "notes": ["The moments are spins alone, and a site's is that within a sphere whose radius is about 0.4 of its atom's shortest bond.", "A label such as Pt1 counts that element's sites, in the structure's order.", "The values with spin–orbit coupling rest on a further run, with no atom moved and the spins started along c. All the others leave it out.", "The polarisation is averaged over about 0.1 eV.", "Moments that are too large can reverse the polarisation's sign, as they do in iron.", "In our tests r²SCAN made most magnetic metals' net moments too large, a few by over half. A weak moment can be several times too large, and even a large one may not be real."], "caution": "Some of these results are doubtful; see the notes after them.", "values": {"magnetic_order": "ferromagnetic", "kind_of_order_is_decided_in_this_method": false, "net_moment_μB_per_formula_unit": 4.61, "magnetisation_T": 0.28, "site_moments_μB": {"Mn": 4.07, "Pt1": 0.15, "Pt4": 0.11}, "spin_polarisation_at_fermi_level_percent": 18, "with_spin_orbit": {"sizes_of_spin_moments_μB": {"Mn": 4.06}, "net_spin_moment_μB_per_formula_unit": 4.38}, "without_it_on_the_same_k_points": {"sizes_of_spin_moments_μB": {"Mn": 4.07}, "net_spin_moment_μB_per_formula_unit": 4.37}, "list_of_orders": [{"order": "parallel spins", "energy_meV_per_magnetic_atom": 0}, {"order": "spins opposed in none of the Mn–Mn pairs at 3.98 Å and all at 11.93 Å", "energy_meV_per_magnetic_atom": 3.8}, {"order": "spins opposed in half of the Mn–Mn pairs at 3.98 Å and all at 11.93 Å", "energy_meV_per_magnetic_atom": 34}, {"order": "spins opposed in 1/4 of the Mn–Mn pairs at 3.98 Å and none at 11.93 Å", "energy_meV_per_magnetic_atom": 36}, {"order": "spins opposed in all of the Mn–Mn pairs at 3.98 Å and all at 11.93 Å", "energy_meV_per_magnetic_atom": 73}]}, "structure": {"cell": {"a": 3.983, "c": 11.934}, "sites": [["Mn", "1a", 0, 0, 0], ["Pt", "1c", 0.5, 0.5, 0], ["Pt", "2e", 0, 0.5, 0.5], ["Pt", "2h", 0.5, 0.5, 0.3301], ["Pt", "4i", 0, 0.5, 0.1595], ["In", "2g", 0, 0, 0.3304]], "relaxed_in": "r²SCAN", "starting_structure": "a calculated one from the Alexandria database"}, "ground_state": {"method": "r²SCAN", "program": "dft", "energy_above_hull_meV_per_atom": 7}, "notes_on_the_results": {"notes": ["By their coarse meshes of k-points, the list's energies can be several meV off.", "The magnetic order is undecided, since the lowest states are too close to rank with confidence. One of them has opposed spins and no net moment, and the values are for another.", "This is the lowest state found from seven collinear starts. The list's distances and energies, per Mn, are from rougher runs with fewer k-points, on the structure relaxed from parallel spins. With the full k-points, and relaxed only where that promised a gain, the best other state lies 0.1 meV per Mn higher. The list leaves out further states, from +38 up."]}}